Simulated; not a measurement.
{"formula": "MgTiNi2Bi2", "space_group": "I-42d", "property": "band gap", "method": {"name": "HSE06, without phonons or spin–orbit coupling, but for the values that name the coupling", "program": "dft", "known_error": "In our tests on eight compounds of Cr, Fe, Co or Ni without moments, HSE06's gap was always wider than the measured one, by 0.5 to 2.3 eV, about as much as it lay above plain r²SCAN's."}, "notes": ["HSE06's band edges were sought on its k-mesh, at points where the ground state's bands lie at or near their edges, and where its own levels pointed to a narrower gap. So a place that symmetry doesn't fix is usually taken from those bands, and is only rough.", "The change that spin–orbit coupling makes to the gap is from HSE06 made self-consistent with it.", "Coordinates of k are in the reciprocal axes of the conventional cell."], "structure": {"cell": {"a": 6.1, "c": 12.234}, "sites": [["Mg", "4a", 0, 0, 0], ["Ti", "4b", 0, 0, 0.5], ["Ni", "8d", 0.272, 0.25, 0.125], ["Bi", "8c", 0, 0, 0.2455]], "relaxed_in": "r²SCAN", "starting_structure": "a calculated one from the Open Quantum Materials Database"}, "values": {"band_gap_eV": 0.45, "gap_type": "indirect, but nearly direct", "valence_top_at": "Γ", "conduction_bottom_at": "near k = (0, 0, 0.67)", "least_direct_gap_eV": 0.47, "least_direct_gap_at": "Γ", "band_gap_with_spin_orbit_eV": 0.43, "gap_type_with_spin_orbit": "indirect", "least_direct_gap_with_spin_orbit_eV": 0.47}, "ground_state": {"method": "r²SCAN", "program": "dft", "energy_above_hull_meV_per_atom": 0, "band_gap_eV": 0.37, "band_gap_with_spin_orbit_eV": 0.37, "magnetic_order": "none"}, "notes_on_the_results": {"notes": ["The coupling changes the ground state's gap, and its direct gaps on average, by so little that the bands are taken not to be inverted by it."]}, "run_times": {"this_property": ["HSE06 single point with band energies (12 atoms, 75 k-points, bands at 6 k-points): 65 s on 16 vCPUs (AMD EPYC).", "HSE06+SOC single point with band energies (12 atoms, 75 k-points, bands at 2 k-points): 5.5 min on 32 vCPUs (AMD EPYC).", "Together these used 3.2 vCPU-hours."]}}